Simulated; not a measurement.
{"material": "amorphous SiO₂/largely crystalline HfO₂ with an oxide layer of 50% Ca and 50% Pb", "family": "dipole layers between amorphous silica and largely crystalline hafnia", "design": {"dopant": "Ca", "codopant": "Pb", "share": 50}, "added_cations_1e14_per_cm2": {"Ca": 3.63, "Pb": 3.63}, "method": "Learned potentials made this structure. NEP89 quenched the two films, and PET-MAD relaxed them, and then, with every mass set to 25 u, melted the middle of the stack at 5000 K, held it at 3200 K for 4.5 ps, cooled it to 1400 K in 9 ps and then to 100 K, and relaxed it. r²SCAN at 500 eV (PAW, Γ point, dipole correction) then relaxed it for up to 12 steps, towards 0.12 eV/Å. Atoms tagged 0 stayed where the potentials put them, and those tagged 2 moved as one body. The undoped stacks' and crystalline oxides' values were calculated beforehand in the DFT code, with the same PAW files. A threshold shift is the vacuum step of a blank, which is the same stack with a layer of HfO₂, less this stack's.", "check_against_measurements": "This method missed its check: for six elements, differences between mean shifts were 0.32 V off, where 0.25 was allowed and predicting no change gives 0.44. That supports a large change's direction, and not its size. The other quantities are unchecked. No measured shift was compared for Ca. No measured shift was compared for Pb.", "limits": "There is no silicon channel, gate metal or fixed charge, and the layer was put at the interface by hand. The potentials have no explicit long-range electrostatics. PET-MAD's energies favour large dipoles more than r²SCAN's do, so it probably exaggerates differences between layers. The slab's free faces can set its gap. The melt's height is fixed by an assumed volume for each oxide, which the added thickness mostly repeats.", "note": "This is one small glass. Its step scatters from glass to glass by 0.6 to 1.2 V, depending on the layer, so only the mean of many is a prediction. A state's shares are as the DFT code divides it among the atoms, and another division would give other shares.", "zero_of_the_shifts": "The blank only adds HfO₂ to HfO₂, which should shift nothing, yet its vacuum step lies 0.26 ± 0.05 V from that of the stack with no layer, for an unknown cause. So the zero of these shifts is unsure by about that much, and those from the blank were mostly more negative than the measured ones.", "threshold_shift_of_all_cells_V": {"mean": -0.841, "standard_error": 0.073, "cells": 128, "mean_from_the_stack_with_no_layer": -0.576}, "r2SCAN": {"vacuum_step_hafnia_less_silica_eV": -1.005, "slab_gap_eV": 3.017, "highest_filled_state_shares": {"Si": 0.04, "O": 0.95, "Hf": 0.0, "Pb": 0.0, "Ca": 0.01}, "lowest_empty_state_shares": {"Si": 0.02, "O": 0.34, "Hf": 0.02, "Pb": 0.62, "Ca": 0.01}, "threshold_shift_V": -0.97, "largest_force_left_eV_per_angstrom": 0.061, "dopants": {"Ca": {"effective_coordination_number": 4.85, "oxygen_bond_angstrom": 2.405, "share_of_its_oxygens_on_Si": 0.79, "share_of_its_oxygens_on_Hf": 0.42}, "Pb": {"effective_coordination_number": 3.02, "oxygen_bond_angstrom": 2.314, "share_of_its_oxygens_on_Si": 0.62, "share_of_its_oxygens_on_Hf": 0.46}}, "Si_O_Si_bridges": 41, "oxygens_on_one_Si": 15, "O_O_bonds": 0}, "structure_from_the_learned_potentials": {"cell_angstrom": [10.5, 10.5, 29.0], "elements": "Si Si O O O Si O Si Si O O Si O O Si O O O O O O Si O O Si Si Si Si O O O Si O O O O Si O Si O O O O O Si O O O Si O O Si O Si O O Si O O O Si O Si O O O O O Si O Si O O O O Hf O Hf O Hf O O Hf O Hf Hf O O Hf O O O Hf O Hf O Hf O O O Hf O Hf O Hf Hf O Hf O O O O O O O O O O O O Hf O O O O Hf Hf O O Hf O O O Hf Hf Hf O Hf O O Hf O O O Pb Pb O Pb Ca O Ca O Pb O Ca O O Ca O O", "tags": "0110110001000111101101101011110110011101111111001001001110100000110001002121111122221222211212122111112211122121112121212212121212222122211122111111111111111111", "positions_angstrom": [[5.265, 9.789, 6.138], [8.587, 4.835, 8.582], [9.752, 5.607, 15.835], [4.364, 3.748, 6.543], [8.604, 4.979, 10.279], [0.096, 4.227, 15.858], [2.082, 4.79, 7.193], [4.171, 7.804, 8.151], [0.012, 1.104, 6.865], [3.741, 9.709, 11.722], [4.382, 6.175, 7.871], [0.307, 8.926, 5.873], [2.952, 1.602, 7.348], [9.608, 3.091, 16.492], [6.66, 1.598, 13.384], [4.255, 4.817, 14.886], [6.762, 6.804, 13.804], [5.263, 8.869, 7.515], [9.298, 2.684, 11.477], [9.466, 0.245, 10.54], [6.665, 4.502, 8.664], [2.853, 9.464, 10.396], [1.832, 2.926, 9.128], [0.81, 10.486, 5.976], [8.451, 1.41, 11.002], [8.231, 9.89, 6.11], [10.127, 9.25, 10.755], [5.497, 7.659, 14.366], [2.141, 5.52, 13.534], [2.465, 2.995, 13.003], [0.596, 0.721, 8.363], [3.791, 5.525, 13.526], [0.537, 4.505, 11.741], [3.448, 6.298, 5.502], [4.139, 8.991, 5.212], [5.617, 9.127, 13.567], [4.36, 10.09, 13.142], [3.118, 10.07, 14.148], [2.056, 1.378, 8.681], [1.273, 9.173, 10.615], [9.423, 8.276, 9.675], [7.613, 0.794, 12.292], [4.474, 5.022, 12.138], [2.44, 8.863, 16.373], [9.428, 4.31, 11.556], [5.06, 1.098, 13.097], [1.498, 8.148, 5.082], [10.365, 4.466, 8.67], [1.326, 4.161, 13.117], [6.758, 9.815, 5.452], [2.825, 8.132, 7.293], [6.889, 2.914, 8.718], [8.307, 6.558, 7.963], [2.994, 7.885, 5.685], [3.723, 8.285, 9.65], [2.897, 0.45, 9.697], [3.111, 10.212, 15.798], [8.932, 0.849, 6.502], [9.73, 8.737, 12.222], [9.318, 9.075, 5.184], [3.603, 5.219, 6.763], [0.397, 2.699, 6.754], [4.455, 2.186, 7.149], [5.073, 0.924, 6.312], [8.374, 3.18, 7.985], [8.606, 4.981, 12.749], [5.297, 2.321, 8.548], [10.45, 8.149, 7.292], [1.056, 3.74, 7.863], [4.075, 7.121, 13.772], [9.045, 8.014, 8.121], [8.076, 9.159, 7.543], [2.106, 5.693, 23.858], [3.959, 9.636, 18.416], [9.101, 5.693, 23.855], [6.455, 0.886, 16.607], [7.132, 6.824, 17.833], [3.835, 6.015, 19.792], [2.123, 4.552, 20.182], [7.442, 0.378, 19.697], [9.094, 2.884, 23.914], [2.1, 0.442, 23.864], [0.352, 1.734, 23.492], [0.356, 0.481, 21.908], [9.077, 3.165, 18.643], [9.108, 9.572, 22.395], [9.106, 0.444, 23.866], [0.351, 3.207, 22.106], [3.853, 6.983, 23.49], [9.048, 1.76, 20.091], [3.731, 7.177, 18.077], [5.603, 8.133, 23.917], [7.371, 5.868, 19.652], [5.599, 0.442, 23.851], [2.144, 8.592, 18.499], [7.361, 0.476, 21.908], [2.104, 4.32, 22.387], [9.014, 4.552, 20.292], [2.128, 7.209, 20.115], [5.82, 1.688, 19.543], [5.35, 3.363, 18.56], [5.72, 9.809, 20.332], [9.098, 4.318, 22.388], [7.339, 5.729, 21.908], [0.376, 6.025, 19.762], [4.082, 0.476, 19.825], [6.613, 3.174, 13.326], [5.596, 4.323, 22.391], [2.106, 2.885, 23.915], [9.147, 6.963, 19.435], [2.103, 8.135, 23.916], [7.211, 0.934, 14.773], [2.095, 10.075, 20.191], [2.233, 1.062, 16.113], [7.358, 8.453, 22.105], [9.067, 9.723, 20.239], [5.598, 5.691, 23.869], [0.424, 9.732, 18.188], [3.841, 0.474, 21.903], [0.584, 1.94, 18.477], [5.604, 9.564, 22.387], [5.596, 2.883, 23.915], [0.285, 3.733, 14.282], [3.854, 8.449, 22.098], [6.785, 9.796, 17.905], [3.848, 1.734, 23.484], [1.99, 3.511, 18.411], [3.85, 3.197, 22.09], [5.48, 4.572, 20.233], [7.352, 6.982, 23.492], [0.356, 8.453, 22.095], [0.358, 5.73, 21.903], [7.346, 3.203, 22.096], [0.162, 0.419, 19.814], [0.356, 6.987, 23.486], [2.105, 9.571, 22.389], [3.857, 5.726, 21.906], [5.594, 8.124, 17.996], [3.441, 2.165, 18.88], [0.966, 6.964, 17.908], [7.349, 1.736, 23.486], [9.108, 8.133, 23.918], [3.772, 4.638, 18.138], [7.284, 4.177, 18.392], [3.947, 2.932, 11.368], [8.318, 8.987, 13.751], [1.677, 4.129, 16.407], [9.362, 7.581, 17.201], [6.703, 5.472, 11.689], [5.406, 7.846, 15.945], [7.744, 4.771, 14.764], [7.975, 1.478, 17.866], [0.037, 0.793, 16.395], [7.29, 1.928, 9.987], [3.652, 2.704, 15.226], [4.654, 0.172, 16.058], [5.552, 2.662, 16.669], [2.83, 6.322, 16.225], [0.173, 4.492, 18.469], [5.608, 7.074, 19.82]]}, "structure_after_r2SCAN": {"cell_angstrom": [10.5, 10.5, 29.0], "elements": "Si Si O O O Si O Si Si O O Si O O Si O O O O O O Si O O Si Si Si Si O O O Si O O O O Si O Si O O O O O Si O O O Si O O Si O Si O O Si O O O Si O Si O O O O O Si O Si O O O O Hf O Hf O Hf O O Hf O Hf Hf O O Hf O O O Hf O Hf O Hf O O O Hf O Hf O Hf Hf O Hf O O O O O O O O O O O O Hf O O O O Hf Hf O O Hf O O O Hf Hf Hf O Hf O O Hf O O O Pb Pb O Pb Ca O Ca O Pb O Ca O O Ca O O", "tags": "0110110001000111101101101011110110011101111111001001001110100000110001002121111122221222211212122111112211122121112121212212121212222122211122111111111111111111", "positions_angstrom": [[5.265, 9.789, 6.138], [8.581, 4.842, 8.571], [9.703, 5.716, 15.731], [4.364, 3.748, 6.543], [8.587, 4.998, 10.258], [0.041, 4.338, 15.78], [2.082, 4.79, 7.193], [4.171, 7.804, 8.151], [0.012, 1.104, 6.865], [3.751, 9.726, 11.701], [4.382, 6.175, 7.871], [0.307, 8.926, 5.873], [2.952, 1.602, 7.348], [9.538, 3.217, 16.423], [6.612, 1.677, 13.34], [4.203, 4.932, 14.806], [6.74, 6.901, 13.78], [5.263, 8.869, 7.515], [9.271, 2.714, 11.47], [9.486, 0.249, 10.593], [6.665, 4.502, 8.664], [2.847, 9.463, 10.397], [1.835, 2.926, 9.122], [0.81, 10.486, 5.976], [8.453, 1.422, 10.996], [8.231, 9.89, 6.11], [10.124, 9.239, 10.776], [5.45, 7.742, 14.316], [2.104, 5.621, 13.426], [2.463, 3.088, 12.954], [0.596, 0.721, 8.363], [3.751, 5.63, 13.436], [0.508, 4.548, 11.677], [3.448, 6.298, 5.502], [4.139, 8.991, 5.212], [5.592, 9.228, 13.573], [4.33, 10.169, 13.12], [3.064, 10.167, 14.097], [2.056, 1.378, 8.681], [1.271, 9.162, 10.625], [9.41, 8.298, 9.67], [7.575, 0.848, 12.275], [4.453, 5.115, 12.063], [2.356, 8.985, 16.324], [9.4, 4.341, 11.539], [5.019, 1.177, 13.043], [1.498, 8.148, 5.082], [10.365, 4.466, 8.67], [1.309, 4.24, 13.05], [6.758, 9.815, 5.452], [2.825, 8.132, 7.293], [6.898, 2.918, 8.697], [8.307, 6.558, 7.963], [2.994, 7.885, 5.685], [3.721, 8.284, 9.644], [2.889, 0.442, 9.686], [3.035, 10.328, 15.744], [8.932, 0.849, 6.502], [9.72, 8.698, 12.231], [9.318, 9.075, 5.184], [3.603, 5.219, 6.763], [0.397, 2.699, 6.754], [4.455, 2.186, 7.149], [5.073, 0.924, 6.312], [8.366, 3.205, 7.937], [8.582, 5.022, 12.73], [5.297, 2.321, 8.548], [10.45, 8.149, 7.292], [1.056, 3.74, 7.863], [4.051, 7.223, 13.658], [9.045, 8.014, 8.121], [8.076, 9.159, 7.543], [2.015, 5.827, 23.804], [3.872, 9.754, 18.366], [9.011, 5.827, 23.8], [6.367, 1.012, 16.583], [7.045, 6.917, 17.775], [3.738, 6.138, 19.741], [2.033, 4.677, 20.126], [7.364, 0.472, 19.631], [9.004, 3.018, 23.86], [2.01, 0.576, 23.81], [0.262, 1.868, 23.438], [0.266, 0.615, 21.854], [8.996, 3.274, 18.581], [9.017, 9.706, 22.34], [9.016, 0.578, 23.811], [0.261, 3.341, 22.051], [3.763, 7.117, 23.436], [8.958, 1.882, 20.034], [3.638, 7.299, 18.032], [5.512, 8.267, 23.863], [7.284, 5.97, 19.592], [5.508, 0.576, 23.796], [2.056, 8.718, 18.446], [7.271, 0.61, 21.853], [2.014, 4.454, 22.332], [8.927, 4.674, 20.233], [2.038, 7.34, 20.069], [5.742, 1.766, 19.365], [5.244, 3.49, 18.494], [5.633, 9.945, 20.282], [9.008, 4.452, 22.334], [7.249, 5.863, 21.854], [0.284, 6.146, 19.712], [3.996, 0.597, 19.766], [6.55, 3.255, 13.226], [5.506, 4.456, 22.336], [2.015, 3.019, 23.86], [9.054, 7.083, 19.382], [2.013, 8.269, 23.862], [7.137, 1.06, 14.757], [2.004, 10.2, 20.133], [2.159, 1.18, 16.051], [7.267, 8.587, 22.051], [8.986, 9.841, 20.182], [5.508, 5.825, 23.814], [0.33, 9.856, 18.126], [3.751, 0.608, 21.848], [0.504, 2.062, 18.427], [5.514, 9.698, 22.333], [5.505, 3.017, 23.86], [0.277, 3.816, 14.223], [3.764, 8.583, 22.043], [6.703, 9.887, 17.852], [3.758, 1.867, 23.43], [1.9, 3.635, 18.356], [3.76, 3.331, 22.035], [5.387, 4.681, 20.172], [7.262, 7.116, 23.438], [0.266, 8.587, 22.041], [0.267, 5.864, 21.849], [7.255, 3.337, 22.041], [0.07, 0.539, 19.759], [0.266, 7.12, 23.432], [2.014, 9.705, 22.334], [3.767, 5.86, 21.852], [5.508, 8.221, 17.941], [3.357, 2.307, 18.856], [0.879, 7.081, 17.858], [7.258, 1.87, 23.432], [9.018, 8.267, 23.863], [3.674, 4.77, 18.067], [7.199, 4.274, 18.337], [3.967, 3.009, 11.334], [8.303, 9.014, 13.753], [1.609, 4.249, 16.355], [9.286, 7.692, 17.139], [6.697, 5.509, 11.667], [5.291, 7.892, 15.894], [7.68, 4.827, 14.739], [7.95, 1.554, 17.786], [-0.059, 0.901, 16.332], [7.332, 1.896, 9.917], [3.58, 2.82, 15.176], [4.58, 0.281, 16.013], [5.484, 2.797, 16.603], [2.794, 6.434, 16.174], [0.086, 4.613, 18.413], [5.522, 7.186, 19.763]]}, "run_times": ["melt and quench of 2 cells with the learned potential PET-MAD, 64 runs (160 atoms): 2,418 to 5,605 s each on 4 vCPUs (AMD EPYC, Intel Xeon).", "r²SCAN relaxation, 128 runs (160 atoms): 101 to 1,026 s each on 16 vCPUs (AMD EPYC, Intel Xeon).", "HSE06 single point, 4 runs (160 atoms): 413 to 654 s each on 16 vCPUs (AMD EPYC)."]}